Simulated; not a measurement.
{"property": "core-level binding energies and their shifts (XPS)", "surface": "Ge(100)-(2×1), with one H on each dimer atom", "species": "What this step leaves on the surface.", "step": "Ligand exchange on a hydrogen-ended face, on Ge(100)-(2×1), with one H on each dimer atom: SiCl₄ binds at Ge–H and loses Cl as HCl", "equation": "Ge–H* + SiCl₄ → Ge–SiCl₃* + HCl", "notation": "A star marks what is bound to the surface.", "molecules": ["SiCl₄, silicon tetrachloride", "HCl, hydrogen chloride"], "structure_from": "r²SCAN+rVV10 in our DFT code relaxed it, after a search with a learned potential. In that functional the step's energy is +0.29 eV, where a negative one is downhill. That doesn't show that the step occurs, and the product may have lower forms.", "series": ["Core levels after a step on several surfaces: SiCl₄ binds at X–H and loses Cl as HCl, changing the surface", "Core levels after a step on Ge(100)-(2×1), with one H on each dimer atom: MCl₄ binds at Ge–H and loses Cl as HCl, changing the central atom M", "Core levels after a step on Ge(100)-(2×1), with one H on each dimer atom: a precursor of Si binds at Ge–H and loses Cl as HCl, changing the rest of the precursor"], "slab": "The slab was cut from the bulk crystal, with 7 atomic layers and an H-capped back. The lowest 2 layers and their H are held. Here its cell has 56 Ge, 23 H, Si and 3 Cl in all, on 1.28 nm², which makes 0.78 of the added species per nm².", "definition": "A binding energy is the energy that takes one electron out of that atom's core shell, with the other electrons relaxed and the nuclei held, as in the main line of an X-ray photoelectron spectrum (XPS). It counts from the clean face's vacuum level, with the substrate's own lines held where they are on the clean face, as spectra are aligned in practice. A measured spectrum counts from the sample's Fermi level, and so lies several eV lower, so it's the distances between the lines here, the substrate's included, that compare with one. A shift is this line less the other, so that a positive one is a higher binding energy. Its initial-state part is the change in the depth of the shell's Kohn–Sham level without a hole, and its final-state part is the rest, which is negative where the hole is better screened. Satellites, multiplets and vibrations are left out.", "method": "Plane-wave PAW DFT in VASP 6.6.1, in r²SCAN, HSE06 and PBEsol, all on that one structure, with a cutoff of 450 eV, real-space projectors, Gaussian smearing of 0.05 eV, a shifted 2×2 mesh, and the Coulomb kernel cut off across the vacuum. The PAW files are Ge_d, H, Si_GW and Cl_GW. Each energy is the difference of two self-consistent total energies, with and without the hole (ΔSCF). The hole is spherical and has no spin, and the rest of the core is frozen. The runs have no spin. The electron leaves the slab. Our own classical correction turns the thin slab, with a hole in every cell, into a thick solid with one hole. It treats the hole as a charge in a layered dielectric (after Komsa and Pasquarello, Phys. Rev. Lett. 110, 095505, 2013), whose permittivity is the slab's own answer to a field in r²SCAN. With a hole the bands' fillings are held, with few or no empty bands, so VASP's warnings of too few bands and of their order are expected. The energy is minimised until a step gains under 3 meV, or for at most 16 steps (twice, if those still gain over 30), in PBEsol from the ground state's orbitals, and then in each other functional from the last one's. That aims at the state which grows out of the ground state, though where the hole pulls an empty level down, electrons can drift into it. Ge's 3d shell is in the valence, so a hole in its 3p shell stands in for one in 3d. HSE06 took one point of that mesh, plus r²SCAN's change from there to the whole mesh. Charges are Bader's, from critic2, and count the hole's own. They're only a rough guide to a shift, since a hole makes its atom's basin swell, and the border between two atoms of one element moves easily. So a species' gain of Bader electrons overstates what the hole draws from the slab, most of all where its atom is bonded to the surface. A bond here is a distance within about 0.4 Å of the sum of two covalent radii. For H that is 0.3 Å, so a line's fragment may be named without an H that bridges to the surface.", "scale": "The calculation gives only differences, so each functional is made to match one measured line of each element, which no shift depends on: Si 2p3/2 at 107.1 eV in SiH4 gas (our estimate from the 107.3 eV that Ozaki et al., 2016 give for Si 2p, which we take for the doublet's centre); Cl 2p3/2 at 207.39 eV in HCl gas (as given by Beach, 1985); Ge 3d5/2 at 36.85 eV in GeH4 gas (our estimate from the unresolved doublet's 36.9 eV in Perry and Jolly, 1973, on a later calibration).", "known_errors": "Our lab check was on bare and ended faces of Si, Ge, diamond and SiC, small organic molecules on Si and Ge, and bare III–V faces. r²SCAN missed 31 measured shifts between two lines of one element in one sample by 0.12 eV on average, or 25% of their mean size (HSE06 by 0.12 eV and PBEsol by 0.14 eV), and by 0.6 at most, and had the right sign in 24 of the 25 of 0.2 eV or more. It missed 6 distances between lines of unlike elements by 0.17 eV on average, or 0.06% (HSE06 by 0.16 eV and PBEsol by 0.24 eV), and by 0.3 at most. In a change of those from one species or surface to another it missed by 0.23 eV, or 25% of the changes' mean size. That met our own marks. It had no case like this one, with such a species on this sort of substrate, so these values' errors may be larger. On the molecules by which we chose the PAW files, r²SCAN's shifts differed on average from those of all-electron PySCF, whose whole core relaxes, by 0.18 eV for Si (7%; 6 molecules; 0.11 eV in the final-state part alone), 0.09 eV for Cl (3%; 7 molecules; 0.03 eV in the final-state part alone) and 0.04 eV for Ge (1%; 5 molecules; 0.10 eV in the final-state part alone). In tests on a few insulators and semiconductors, a line moved by 0.03 eV on average and 0.16 at most with the holes twice as far apart, at the same coverage (21 holes, in PBEsol); by 0.03 eV on average and 0.10 at most with a thicker slab (9 holes, in PBEsol); by 0.01 eV on average and 0.08 at most with a finer k-mesh (15 holes, in PBEsol); by 0.03 eV on average and 0.13 at most with a cutoff of 600 eV and exact projectors (9 holes, in r²SCAN). No shift of a surface species from a free molecule was checked against measurements, and such a one also has the error of the face's vacuum level. The lines are for this coverage, and include the field of the species in the other cells. In three PBEsol tests outside metals, a quarter of the coverage moved a line by 0.14 to 0.37 eV, or 14 to 27% of the species' change to the vacuum level. A line also depends on its structure: bonds 0.02 Å shorter moved one molecule's Hf 4f by 0.22 eV.", "substrate": {"about": "Its own lines are of a hole on one atom near the clean slab's middle, which is only 4 Å under its outermost atoms, moved by their initial-state shifts to the mean of that element's atoms there.", "binding_energy_eV": {"Ge 3d5/2": {"r²SCAN": 33.66, "HSE06": 33.71, "PBEsol": 33.7}}, "standard_deviation_of_those_atoms'_levels_in_r²SCAN_eV": {"Ge": 0.12}, "electronic_permittivity_in_the_slab's_middle_in_r²SCAN": 12.9, "change_of_the_vacuum_level_from_the_clean_face's_in_r²SCAN_eV": 0.28}, "lines": [{"line": "Si 2p3/2", "atom": "Si1", "which_is": "Si in Cl3Si, bonded to 3 Cl, and to Ge of the surface", "atoms_like_it_with_itself": 1, "bond_lengths_ang": {"Cl": [2.05, 2.05, 2.06], "surface Ge": [2.37]}, "height_over_the_clean_face's_outermost_heavy_atom_ang": 2.1, "binding_energy_eV": {"r²SCAN": 106.96, "HSE06": 107.04, "PBEsol": 106.79}, "shifts": [{"from": "free SiCl4's Si bonded to 4 Cl", "eV": {"r²SCAN": -3.24, "HSE06": -3.24, "PBEsol": -3.19}, "initial-state_part_in_r²SCAN_eV": -1.06, "final-state_part_in_r²SCAN_eV": -2.18}], "in_r²SCAN": {"bader_charge_without_and_with_the_hole_e": [2.15, 1.52], "species'_gain_of_bader_electrons_with_the_hole": 0.65, "correction_for_the_hole's_images_already_included_eV": 2.59}}, {"line": "Cl 2p3/2", "atom": "Cl2", "which_is": "Cl in Cl3Si, bonded to Si", "atoms_like_it_with_itself": 3, "bond_lengths_ang": {"Si": [2.06]}, "height_over_the_clean_face's_outermost_heavy_atom_ang": 2.0, "binding_energy_eV": {"r²SCAN": 204.35, "HSE06": 204.31, "PBEsol": 204.28}, "shifts": [{"from": "free SiCl4's Cl bonded to Si", "eV": {"r²SCAN": -2.37, "HSE06": -2.41, "PBEsol": -2.42}, "initial-state_part_in_r²SCAN_eV": -0.46, "final-state_part_in_r²SCAN_eV": -1.91}], "in_r²SCAN": {"bader_charge_without_and_with_the_hole_e": [-0.75, -0.02], "species'_gain_of_bader_electrons_with_the_hole": 0.33, "correction_for_the_hole's_images_already_included_eV": 2.63}}, {"line": "Ge 3d5/2", "atom": "Ge3", "which_is": "surface Ge bonded to 3 Ge, and to Si of the species", "atoms_like_it_with_itself": 1, "bond_lengths_ang": {"Ge": [2.45, 2.45, 2.5], "species Si": [2.37]}, "height_over_the_clean_face's_outermost_heavy_atom_ang": 0.0, "binding_energy_eV": {"r²SCAN": 33.76, "HSE06": 33.83, "PBEsol": 33.79}, "shifts": [{"from": "the substrate's own line", "eV": {"r²SCAN": 0.1, "HSE06": 0.13, "PBEsol": 0.09}, "initial-state_part_in_r²SCAN_eV": 0.01, "final-state_part_in_r²SCAN_eV": 0.09}], "in_r²SCAN": {"bader_charge_without_and_with_the_hole_e": [-0.07, -0.55], "correction_for_the_hole's_images_already_included_eV": 2.3}}], "agreement_of_the_functionals": {"shifts_whose_sign_they_agree_on": 2, "shifts_whose_sign_they_disagree_on": 0, "other_shifts_within_0.1_eV_of_zero_in_one_or_more": 1, "their_mean_span": "0.04 eV, or 2% of the shifts' mean size"}, "clean_face's_top_atoms'_binding_energies_in_r²SCAN_eV": ["Ge bonded to H and 3 Ge, 0.0 Å deep: 33.81", "Ge bonded to 4 Ge, 1.3 Å deep: 33.65"], "structure": {"about": "In Å, with z along the outward normal. The atoms with lines are numbered, and the rest of the species and the slab's nearest atoms follow.", "cell_ang": [[11.313, 0.0, 0.0], [0.0, 11.313, 0.0], [0.0, 0.0, 23.0]], "atoms": ["Si1 0.00 0.00 0.00", "Cl2 -2.04 0.27 -0.10", "Ge3 0.85 -0.44 -2.16", "Cl 0.79 1.68 0.86", "Cl 0.33 -1.58 1.26", "Ge -1.02 -1.41 -3.42", "Ge 1.82 1.46 -3.38", "Ge 2.63 -2.20 -2.13", "H -2.68 3.16 -0.67", "H 3.32 2.81 -0.68", "H -2.36 -2.88 -0.69", "H 2.98 -2.56 -0.68", "H -5.50 0.26 -0.67"]}, "run_times": ["the ground state of a slab in VASP, in PBEsol and then r²SCAN, with its answer to a field (83 atoms): 1,346 s on 16 vCPUs (AMD EPYC).", "the ground state of a slab in VASP, in PBEsol and then r²SCAN and then HSE06 (83 atoms): 3,336 s on 16 vCPUs (Intel Xeon).", "a core hole of a slab in VASP, in PBEsol and then r²SCAN, 3 runs (83 atoms): 387 to 559 s each on 16 vCPUs (AMD EPYC, Intel Xeon).", "a core hole of a slab in VASP, in PBEsol and then r²SCAN and then HSE06, 3 runs (83 atoms): 1,535 to 2,024 s each on 16 vCPUs (AMD EPYC)."]}